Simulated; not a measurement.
{"subject": "a clean grain boundary", "material": "W (bcc)", "boundary": "Σ53 (6-41)[11-2] symmetric tilt boundary", "method": "Plane-wave PAW DFT in our DFT code, at 0 K, without vibrations or spin–orbit coupling. The cell is a periodic bicrystal of 116 atoms, with two equivalent boundaries about 13 Å apart. r²SCAN relaxed its atoms (to 0.01 eV/Å, from a shaken start in place of the program's test for saddles) and its third vector, with the other two held at r²SCAN's bulk lattice. The boundary's energy is the bicrystal's excess over the perfect crystal, on the same k-points in the plane. The work of separation is the energy to part one boundary into two faces in the same repeat, so it has no plastic work and no larger reconstruction. The faces are as the cut leaves them, and may keep part of the boundary. r²SCAN relaxed the faces on a coarser mesh, and their energy is on the bicrystal's. The values in PBEsol and RPBE are single points on r²SCAN's structures, scaled evenly to each method's own bulk volume. The bicrystal's mesh has 48 k-points, a Gaussian smearing of 0.15 eV is extrapolated to none, and the smooth cutoff's middle is 450 eV in r²SCAN, 450 eV in PBEsol and 450 eV in RPBE. The search for lower electronic states was on for these energies.", "search": "Potentials only proposed the structures. 1,090 trials, many with annealing, varied the grains' slide and the boundary's number of atoms, in repeats of up to 2 coincidence cells. Most ran on the learned potential NEP89, and the learned potential PET-MAD ranked the best. The first two searches, which were independent, ended on the same energy. r²SCAN relaxed 4 candidates, and this is the lowest that ended soundly, or the simplest within 0.003 J/m² plus 0.7% of it. The cut is the weakest that the potential found among 106 flat and wavy ones, with the two weakest compared in r²SCAN.", "lab_check": "This sort missed its lab check, of clean boundaries in metals. The median of three of our higher-energy boundaries stood for a polycrystal. The energies were measured hot, and ours are at 0 K. Works of separation are unchecked.", "our_tests": "These are of samples from all our crystals. Of 62 boundaries searched again, about three times as long and from other seeds, 4 fell by 3 to 5% in energy and no other by over 1%. In 30, grains 1.7 times as thick changed the energy by 1.3% on average (at most 6.5%), and the excess volume by 0.03 Å (10% of its mean). Relaxing 13 again, with no symmetry and the program's own tolerances and test for saddles, left 12 within 0.5%, while one grain of the other transformed. On six, VASP's r²SCAN was within 3% of our DFT code's in the work of separation, and in the energy within 4%, or 0.003 J/m² for a twin of 0.02.", "geometry": {"relation": "The upper grain is the lower one turned by 180° about the boundary's normal.", "disorientation_deg": 27.5, "lower_grain's_directions": {"x": "[11-2]", "y": "[7 13 10]"}, "r²SCAN_lattice_constants_A": [3.169, 3.169, 3.169], "in_series": ["symmetric tilt about [11-2], at 27.5° (the tilt angle, which is 0° on (1-10))"]}, "boundary_energy_J_m2": {"r²SCAN": 2.862, "PBEsol": 2.756, "RPBE": 2.558}, "work_of_separation_J_m2": {"r²SCAN": 4.91, "PBEsol": 5.08, "RPBE": 4.24}, "agreement": "The methods agree on the sign of the boundary's energy, and span 11% of r²SCAN's value. The methods agree on the sign of the work of separation, and span 17% of r²SCAN's value.", "r²SCAN_plain_faces": {"about": "r²SCAN relaxed the perfect crystal's slab, 14 Å thick or more and in its smallest repeat, at the flat cut on this plane that the potential found weakest. Where the grains' planes differ, it's the mean of their two slabs. The work to those faces is the work of that cleaving less the boundary's energy.", "work_of_cleaving_the_perfect_crystal_J_m2": 7.74, "work_of_separation_to_those_faces_J_m2": 4.88}, "r²SCAN_form": {"about": "A bond joins atoms within 3.83 Å. An atom is disturbed if its nearest shells, of twelve or more atoms, lie, as a root mean square, over a tenth of the shortest bond from their places in either grain. A hole's radius is the distance from its middle to the nearest nucleus. Counts are for one boundary.", "excess_volume_A3_per_A2": 0.34, "repeat_in_coincidence_cells": 1, "repeat's_area_A2": 73.1, "the_boundary's_plane_is": "no mirror or glide plane", "disturbed_atoms_per_nm2": 32.8, "net_bonds_missing_per_nm2": 9.6, "bonds_cut_in_separation_per_nm2": 53.3, "shortest_distances_A": {"bicrystal": {"W–W": 2.43}, "bulk": {"W–W": 2.74}}, "roomiest_hole's_radius_A": {"bicrystal": 2.23, "bulk": 1.77}}, "r²SCAN_sites": {"about": "The 12 most disturbed of the boundary's unlike sites, and then the bulk's.", "columns": ["element", "height_over_the_boundary_A", "in_each_repeat", "bonds", "shortest_bond_A", "mean_bond_A", "voronoi_volume_A3", "bader_charge_e"], "rows": [["W", 0.67, 1, 12, 2.44, 2.91, 16.3, -0.19], ["W", -0.48, 1, 11, 2.43, 2.8, 15.5, -0.2], ["W", 0.72, 1, 12, 2.56, 2.91, 16.8, -0.18], ["W", -0.52, 1, 12, 2.56, 2.87, 16.0, -0.18], ["W", -0.53, 1, 13, 2.66, 2.96, 17.3, -0.02], ["W", 0.79, 1, 14, 2.68, 3.03, 17.7, 0.07], ["W", -0.53, 1, 15, 2.69, 3.06, 17.6, 0.09], ["W", -1.62, 1, 13, 2.44, 2.96, 16.1, -0.15], ["W", 1.17, 1, 13, 2.68, 3.01, 18.3, 0.08], ["W", 1.06, 1, 15, 2.68, 3.07, 17.4, 0.12], ["W", -0.97, 1, 16, 2.7, 3.19, 19.1, 0.08], ["W", -0.84, 1, 15, 2.69, 3.09, 18.1, 0.11], ["W", "bulk", null, 14, 2.74, 2.93, 15.9, 0.0]]}, "r²SCAN_other_forms": [{"repeat_in_coincidence_cells": 1, "boundary_energy_J_m2": 2.889, "excess_volume_A3_per_A2": 0.31}, {"repeat_in_coincidence_cells": 2, "boundary_energy_J_m2": 2.936, "excess_volume_A3_per_A2": 0.33}], "r²SCAN_structure": {"about": "The relaxed bicrystal, in Cartesian Å. One boundary lies at z = 12.96, and the other at about 0.", "cell": [[7.762, 0.0, 0.0], [-1.294, 9.419, 0.0], [0.0, 0.0, 25.92]], "atoms": ["W 1.04 0.73 0.67", "W 3.69 1.65 0.72", "W 6.25 2.48 0.79", "W 0.97 3.45 1.06", "W 3.49 4.34 1.17", "W 5.95 5.36 1.68", "W 0.79 6.20 1.78", "W 3.41 7.10 1.89", "W 6.00 8.01 2.08", "W 0.96 8.81 2.42", "W 4.84 0.29 2.58", "W 7.40 1.19 2.87", "W 2.25 2.09 3.05", "W 4.81 2.99 3.25", "W -0.37 3.85 3.47", "W 2.20 4.75 3.65", "W 4.74 5.65 3.92", "W -0.41 6.54 4.13", "W 2.20 7.42 4.34", "W 4.78 8.32 4.56", "W -0.39 9.20 4.78", "W 3.50 0.67 5.00", "W 6.07 1.56 5.22", "W 0.92 2.45 5.44", "W 3.50 3.33 5.65", "W 6.08 4.22 5.87", "W 0.90 5.11 6.06", "W 3.48 6.00 6.29", "W 6.07 6.89 6.50", "W 0.92 7.78 6.74", "W 3.49 8.68 6.97", "W 7.37 0.14 7.18", "W 2.19 1.02 7.40", "W 4.77 1.90 7.61", "W 7.37 2.79 7.82", "W 2.20 3.68 8.03", "W 4.77 4.57 8.24", "W -0.39 5.47 8.44", "W 2.19 6.36 8.68", "W 4.77 7.26 8.87", "W -0.34 8.14 9.10", "W 2.21 9.04 9.42", "W 6.07 0.52 9.61", "W 0.90 1.37 9.84", "W 3.45 2.24 10.03", "W 6.04 3.14 10.18", "W 0.89 4.04 10.36", "W 3.42 4.97 10.62", "W 6.02 5.85 10.75", "W 1.01 6.73 11.16", "W 3.62 7.60 11.27", "W 6.24 8.43 11.34", "W 0.92 9.41 11.99", "W 4.76 0.88 12.12", "W 2.02 2.73 12.43", "W 7.26 1.81 12.43", "W 4.62 3.59 12.44", "W -0.47 4.57 12.48", "W 5.43 8.69 13.63", "W 2.78 7.77 13.68", "W 0.22 6.94 13.75", "W 5.50 5.97 14.02", "W 2.97 5.07 14.13", "W 0.52 4.06 14.64", "W 5.68 3.21 14.74", "W 3.06 2.32 14.85", "W 0.47 1.41 15.04", "W 5.51 0.61 15.38", "W 1.62 9.13 15.54", "W -0.93 8.23 15.83", "W 4.22 7.33 16.01", "W 1.65 6.43 16.21", "W 6.84 5.57 16.43", "W 4.27 4.67 16.61", "W 1.73 3.77 16.88", "W 6.88 2.88 17.09", "W 4.27 2.00 17.30", "W 1.68 1.10 17.52", "W 6.86 0.22 17.74", "W 2.97 8.75 17.96", "W 0.39 7.86 18.18", "W 5.55 6.97 18.40", "W 2.97 6.08 18.61", "W 0.39 5.20 18.83", "W 5.57 4.31 19.02", "W 2.99 3.42 19.25", "W 0.40 2.52 19.46", "W 5.55 1.63 19.70", "W 2.98 0.74 19.93", "W -0.90 9.28 20.14", "W 4.28 8.40 20.36", "W 1.70 7.51 20.57", "W -0.90 6.63 20.78", "W 4.27 5.74 20.99", "W 1.70 4.85 21.20", "W 6.86 3.95 21.40", "W 4.28 3.06 21.64", "W 1.69 2.16 21.83", "W 6.81 1.28 22.06", "W 4.26 0.38 22.38", "W 0.39 8.90 22.57", "W 5.57 8.05 22.80", "W 3.02 7.18 22.99", "W 0.43 6.28 23.14", "W 5.58 5.37 23.32", "W 3.04 4.45 23.58", "W 0.45 3.57 23.71", "W 5.46 2.69 24.12", "W 2.85 1.82 24.23", "W 0.23 0.98 24.30", "W 5.55 0.01 24.95", "W 1.71 8.54 25.08", "W 4.44 6.69 25.39", "W -0.79 7.61 25.39", "W 1.84 5.82 25.40", "W 6.94 4.84 25.44"]}, "run_times": ["search for the boundary's low forms, on the learned potential NEP89 (in LAMMPS) and the learned potential PET-MAD, 2 runs: 422 to 548 s each on 16 vCPUs (AMD EPYC).", "r²SCAN relaxation of the bulk, in our DFT code (1 atoms): 18 s on 16 vCPUs (AMD EPYC).", "r²SCAN relaxation of one form of the boundary, with single points of it and of the perfect crystal, in our DFT code, 3 runs (116 atoms): 815 to 1,331 s each on 16 vCPUs (AMD EPYC, Intel Xeon, Intel Xeon 6975P-C).", "r²SCAN relaxation of one form of the boundary, with single points of it and of the perfect crystal, in our DFT code (230 atoms): 2,041 s on 32 vCPUs (AMD EPYC 9755).", "r²SCAN single points of the bicrystal and the perfect crystal, in our DFT code, 2 runs (116 atoms): 1,646 to 1,769 s each on 32 vCPUs (Intel Xeon).", "search for the weakest cut, on the learned potential PET-MAD (116 atoms): 80 s on 16 vCPUs (Intel Xeon).", "r²SCAN relaxation and single point of the cleaved cell, in our DFT code, 2 runs (116 atoms): 1,283 to 1,745 s each on 32 vCPUs (Intel Xeon).", "PBEsol relaxation of the bulk, in our DFT code (1 atoms): 13 s on 16 vCPUs (AMD EPYC).", "PBEsol single points of the bicrystal and the perfect crystal, in our DFT code, in which at least one calculation stopped for want of memory: 1,381 s on 16 vCPUs (Intel Xeon).", "PBEsol single points of the bicrystal and the perfect crystal, in our DFT code (116 atoms): 841 s on 32 vCPUs (Intel Xeon).", "PBEsol single point of the cleaved cell, in our DFT code (116 atoms): 548 s on 32 vCPUs (Intel Xeon).", "RPBE relaxation of the bulk, in our DFT code (1 atoms): 14 s on 16 vCPUs (AMD EPYC).", "RPBE single points of the bicrystal and the perfect crystal, in our DFT code, in which at least one calculation stopped for want of memory: 1,152 s on 16 vCPUs (Intel Xeon).", "RPBE single points of the bicrystal and the perfect crystal, in our DFT code (116 atoms): 1,495 s on 32 vCPUs (AMD EPYC 9755).", "RPBE single point of the cleaved cell, in our DFT code (116 atoms): 1,093 s on 32 vCPUs (Intel Xeon).", "r²SCAN single points of the bicrystal and the perfect crystal, in our DFT code, in which at least one calculation stopped for want of memory: 3,941 s on 32 vCPUs (Intel Xeon).", "r²SCAN single points of the bicrystal and the perfect crystal, in our DFT code (230 atoms): 199 s on one H100.", "search for the perfect crystal's weakest flat cut, on the learned potential PET-MAD (65 atoms): 30 s on 8 vCPUs (AMD EPYC).", "r²SCAN relaxation and single point of the cleaved cell, in our DFT code (65 atoms): 1,553 s on 16 vCPUs (Intel Xeon)."]}